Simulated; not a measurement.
{"formula": "CaAl2Cl8", "space_group": "I4_1/acd", "property": "refractive index and optical absorption", "method": {"name": "r²SCAN+rVV10 by independent particles, moved to HSE06's gap, without excitons, local fields, phonons or spin–orbit coupling", "program": "dft", "known_error": "In our tests on 54 crystals with direct gaps over 1.2 eV, it missed the refractive index measured below the gap by 3% on average, while Abbe numbers were about a quarter too high, and absorption near the edge was often only half the measured."}, "notes": ["The onsets rest on HSE06's gap, which is too narrow in such halides, and leave out excitons, which lower a real edge and so take back part of that error. In our tests on five, that gap lay from 1.5 eV under the measured edge of absorption to 0.3 above it.", "The remaining notes are on the crystal's structure and ground state.", "A real form can lie above another if it is made at high pressure or temperature. DFT can also misrank two forms, as r²SCAN puts rutile above anatase, and hcp Co above bcc.", "The gap of a halide in r²SCAN+rVV10 is typically 25 to 35% too narrow, by our tests."], "caution": "The crystal's structure or ground state is in some doubt; see the notes after the results.", "values": {"refractive_index_at_long_wavelengths": 1.63, "electronic_permittivity": 2.67, "refractive_index_at_589_nm": 1.65, "birefringence_at_long_wavelengths": 0.005, "birefringence_at_589_nm": 0.005, "abbe_number": 49, "onset_of_direct_absorption_at_1_per_μm_eV": 7.3, "onset_above_band_gap_eV": 0.37, "onset_of_direct_absorption_at_10_per_μm_eV": 7.55, "direct_absorption_at_589_nm_per_μm": 0, "efficiency_of_an_ideal_solar_cell_0.5_μm_thick_by_direct_absorption_percent": 0.0}, "structure": {"origin_choice": 2, "cell": {"a": 11.279, "c": 19.433}, "sites": [["Ca", "8a", 0, 0.25, 0.375], ["Al", "16e", 0.0248, 0, 0.25], ["Cl", "32g", 0.0866, 0.0288, 0.8386], ["Cl", "32g", 0.0913, 0.1228, 0.0066]], "relaxed_in": "r²SCAN+rVV10", "starting_structure": "a calculated one from the Materials Project"}, "ground_state": {"method": "r²SCAN+rVV10", "program": "dft", "energy_above_hull_meV_per_atom": 9, "magnetic_order": "none"}, "notes_on_the_results": {"notes": ["Every transition is moved up by 0.77 eV, which makes the least direct gap 6.95 eV, as in HSE06. That is also its band gap, to within 0.02 eV.", "The transition across r²SCAN+rVV10's least direct gap, at Γ, is forbidden or nearly so: its Kane energy 2|p|²/m is under 0.01 eV. The first transition at that point whose mean Kane energy is 1 eV or more lies 0.36 eV higher.", "Direct absorption that is under 1 per μm, but can still matter in a thick piece, begins at the least direct gap of 6.95 eV.", "Up to 14 eV, the mean ε₂, smoothed by 0.1 eV, has peaks of 3.2 at 8.6 eV and 4.3 at 11.9 eV.", "The remaining notes are on the crystal's structure and ground state.", "Another structure of this formula, one built by analogy with a form of SrAl₂Cl₈, in space group P2/c, lies 7 meV per atom below the crystal."]}, "run_times": {"this_property": ["HSE06 single point with band energies (44 atoms, 9 k-points, bands at 4 k-points): 36 s on 32 vCPUs (AMD EPYC).", "r²SCAN+rVV10 single point with independent-particle optics (44 atoms, 16 k-points, 400 bands, k·p interpolation between the k-points): 82 s on 16 vCPUs (AMD EPYC).", "r²SCAN+rVV10 single point with independent-particle optics (44 atoms, 16 k-points, 1 k-point for the optics, 155 empty bands): 37 s on 16 vCPUs (AMD EPYC).", "Together these used 51 vCPU-minutes."]}}